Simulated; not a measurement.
{"material": "amorphous Ta₂O₅ on 4H-SiC", "family": "amorphous insulators on GaN and silicon carbide", "design": {"channel": "4H-SiC", "host": "Ta", "guest": "Ta", "share": 0.1, "nitrogen": 0}, "what": "one periodic stack of amorphous Ta₂O₅ and 4H-SiC(0001), with two interfaces", "formula": "Ta26C120H24O77Si120", "method": "Quenched from the melt with the learned potential PET-MAD, and partly relaxed in r²SCAN with the channel's inner planes held. The barriers use this stack's line-up, HSE06 edges for the channel, and dielectric-dependent PBE0 edges for the vibrating glass. The channel is two mirrored halves, whose backs are capped with hydrogen and face each other across a gap.", "check_against_measurements": {"summary": "Barriers for holes were compared with 18 photoemission values from three groups, mostly of simple oxides on GaN. A change of insulator within one group's values was 0.63 eV off, against 1.03 eV for predicting no change, but among the metal oxides alone it was hardly better than predicting no change. Barriers for electrons failed the same check (1.6 eV off, no better than no change), and oxynitrides, the interface's own dipole and the other properties are unchecked.", "properties": {"barrier for holes": {"bar": "missed, with an error in a change of 0.63 eV, where 0.5 was allowed and predicting no change gives 1.03", "least_change_taken_as_resolved": "0.65 eV"}}, "failed": {"barrier for electrons": "an error in a change of 1.63 eV, against a bar of 0.50 and 1.60 for predicting no change"}}, "caveats": ["The hybrid's gaps of these glasses can miss those of real films by about 2 eV either way. Silica's is 9.9 eV against a measured 8.9 (Afanas'ev and Stesmans, 2000), and MgO's barriers on GaN are 2.3 eV for holes and 0.1 for electrons, against a measured 1.2 and 2.8 (Supardan and colleagues, 2019)."], "caution": "Some of these results are doubtful; see the notes after them.", "quench_ps": 14.1, "barriers_ev": {"electrons": 0.338, "holes": 2.204}, "r2scan_gap_at_one_k_point_ev": 2.183, "largest_force_left_ev_angstrom": 0.135, "structure_from_learned_potential": {"lattice_angstrom": [[9.228, 5.328, 0.0], [-9.228, 5.328, 0.0], [0.0, 0.0, 44.425]], "sites_fractional": [["Si", 0.9991, 0.5097, 0.6156], ["Si", 0.1648, 0.8443, 0.6175], ["Si", 0.9957, 0.0041, 0.6156], ["Si", 0.1629, 0.3424, 0.6141], ["Si", 0.3369, 0.6779, 0.618], ["Si", 0.3304, 0.1749, 0.618], ["Si", 0.4923, 0.5022, 0.6176], ["Si", 0.6649, 0.8402, 0.6169], ["Si", 0.5025, 0.0047, 0.6186], ["Si", 0.6717, 0.3476, 0.6196], ["Si", 0.8313, 0.6735, 0.614], ["Si", 0.8374, 0.1787, 0.6169], ["C", 0.1684, 0.6767, 0.6041], ["C", 0.3351, 0.0085, 0.6045], ["C", 0.1644, 0.1729, 0.6025], ["C", 0.3317, 0.5082, 0.6024], ["C", 0.5003, 0.8402, 0.6021], ["C", 0.5004, 0.3388, 0.6043], ["C", 0.6611, 0.6701, 0.6031], ["C", 0.8314, 0.0075, 0.6029], ["C", 0.6674, 0.176, 0.605], ["C", 0.8329, 0.5066, 0.6017], ["C", 0.9992, 0.8397, 0.6014], ["C", 0.999, 0.3429, 0.6011], ["Si", 0.1674, 0.6687, 0.5607], ["Si", 0.334, 0.0016, 0.561], ["Si", 0.1664, 0.1674, 0.56], ["Si", 0.3336, 0.502, 0.5601], ["Si", 0.4999, 0.8344, 0.5602], ["Si", 0.5004, 0.334, 0.561], ["Si", 0.6648, 0.6668, 0.5603], ["Si", 0.8326, 0.0013, 0.5603], ["Si", 0.6665, 0.1684, 0.5613], ["Si", 0.8328, 0.5002, 0.5598], ["Si", 0.0002, 0.8343, 0.5596], ["Si", 0.9996, 0.3348, 0.5594], ["C", 0.1667, 0.5, 0.5461], ["C", 0.3333, 0.8333, 0.5461], ["C", 0.1667, 1.0, 0.5461], ["C", 0.3333, 0.3333, 0.5461], ["C", 0.5, 0.6667, 0.5461], ["C", 0.5, 0.1667, 0.5461], ["C", 0.6667, 0.5, 0.5461], ["C", 0.8333, 0.8333, 0.5461], ["C", 0.6667, 1.0, 0.5461], ["C", 0.8333, 0.3333, 0.5461], ["C", 0.0, 0.6667, 0.5461], ["C", 0.0, 0.1667, 0.5461], ["Si", 0.1667, 0.5, 0.5035], ["Si", 0.3333, 0.8333, 0.5035], ["Si", 0.1667, 1.0, 0.5035], ["Si", 0.3333, 0.3333, 0.5035], ["Si", 0.5, 0.6667, 0.5035], ["Si", 0.5, 0.1667, 0.5035], ["Si", 0.6667, 0.5, 0.5035], ["Si", 0.8333, 0.8333, 0.5035], ["Si", 0.6667, 1.0, 0.5035], ["Si", 0.8333, 0.3333, 0.5035], ["Si", 0.0, 0.6667, 0.5035], ["Si", 0.0, 0.1667, 0.5035], ["C", 0.1667, 0.6667, 0.4893], ["C", 0.3333, 0.0, 0.4893], ["C", 0.1667, 0.1667, 0.4893], ["C", 0.3333, 0.5, 0.4893], ["C", 0.5, 0.8333, 0.4893], ["C", 0.5, 0.3333, 0.4893], ["C", 0.6667, 0.6667, 0.4893], ["C", 0.8333, 0.0, 0.4893], ["C", 0.6667, 0.1667, 0.4893], ["C", 0.8333, 0.5, 0.4893], ["C", 0.0, 0.8333, 0.4893], ["C", 0.0, 0.3333, 0.4893], ["Si", 0.1667, 0.6667, 0.4468], ["Si", 0.3333, 0.0, 0.4468], ["Si", 0.1667, 0.1667, 0.4468], ["Si", 0.3333, 0.5, 0.4468], ["Si", 0.5, 0.8333, 0.4468], ["Si", 0.5, 0.3333, 0.4468], ["Si", 0.6667, 0.6667, 0.4468], ["Si", 0.8333, 0.0, 0.4468], ["Si", 0.6667, 0.1667, 0.4468], ["Si", 0.8333, 0.5, 0.4468], ["Si", 0.0, 0.8333, 0.4468], ["Si", 0.0, 0.3333, 0.4468], ["C", 1.0, 0.5, 0.4328], ["C", 0.1667, 0.8333, 0.4328], ["C", 0.0, 0.0, 0.4328], ["C", 0.1667, 0.3333, 0.4328], ["C", 0.3333, 0.6667, 0.4328], ["C", 0.3333, 0.1667, 0.4328], ["C", 0.5, 0.5, 0.4328], ["C", 0.6667, 0.8333, 0.4328], ["C", 0.5, 1.0, 0.4328], ["C", 0.6667, 0.3333, 0.4328], ["C", 0.8333, 0.6667, 0.4328], ["C", 0.8333, 0.1667, 0.4328], ["Si", 1.0, 0.5, 0.3902], ["Si", 0.1667, 0.8333, 0.3902], ["Si", 0.0, 0.0, 0.3902], ["Si", 0.1667, 0.3333, 0.3902], ["Si", 0.3333, 0.6667, 0.3902], ["Si", 0.3333, 0.1667, 0.3902], ["Si", 0.5, 0.5, 0.3902], ["Si", 0.6667, 0.8333, 0.3902], ["Si", 0.5, 1.0, 0.3902], ["Si", 0.6667, 0.3333, 0.3902], ["Si", 0.8333, 0.6667, 0.3902], ["Si", 0.8333, 0.1667, 0.3902], ["C", 0.1667, 0.6667, 0.376], ["C", 0.3333, 0.0, 0.376], ["C", 0.1667, 0.1667, 0.376], ["C", 0.3333, 0.5, 0.376], ["C", 0.5, 0.8333, 0.376], ["C", 0.5, 0.3333, 0.376], ["C", 0.6667, 0.6667, 0.376], ["C", 0.8333, 0.0, 0.376], ["C", 0.6667, 0.1667, 0.376], ["C", 0.8333, 0.5, 0.376], ["C", 0.0, 0.8333, 0.376], ["C", 0.0, 0.3333, 0.376], ["H", 0.1667, 0.6667, 0.3519], ["H", 0.3333, 0.0, 0.3519], ["H", 0.1667, 0.1667, 0.3519], ["H", 0.3333, 0.5, 0.3519], ["H", 0.5, 0.8333, 0.3519], ["H", 0.5, 0.3333, 0.3519], ["H", 0.6667, 0.6667, 0.3519], ["H", 0.8333, 0.0, 0.3519], ["H", 0.6667, 0.1667, 0.3519], ["H", 0.8333, 0.5, 0.3519], ["H", 0.0, 0.8333, 0.3519], ["H", 0.0, 0.3333, 0.3519], ["Si", 0.0059, 0.4951, 0.9972], ["Si", 0.1641, 0.8269, 0.0018], ["Si", 0.9995, 0.9951, 0.0003], ["Si", 0.169, 0.331, 0.0019], ["Si", 0.3382, 0.663, 0.9994], ["Si", 0.3267, 0.1572, 0.9985], ["Si", 0.4977, 0.5004, 0.9998], ["Si", 0.6713, 0.8345, 0.0014], ["Si", 0.5005, 0.9973, 0.9997], ["Si", 0.665, 0.3332, 0.9979], ["Si", 0.8306, 0.6622, 0.9986], ["Si", 0.8439, 0.1704, 0.9974], ["C", 0.1691, 0.6619, 0.0132], ["C", 0.3336, 0.9965, 0.0142], ["C", 0.1655, 0.1616, 0.0143], ["C", 0.3345, 0.4982, 0.0152], ["C", 0.5022, 0.8325, 0.0139], ["C", 0.496, 0.3295, 0.0123], ["C", 0.6666, 0.6641, 0.0144], ["C", 0.8371, 0.0026, 0.014], ["C", 0.6704, 0.1671, 0.0114], ["C", 0.8364, 0.4977, 0.0118], ["C", 0.9964, 0.828, 0.0146], ["C", 0.0025, 0.3328, 0.0146], ["Si", 0.1668, 0.665, 0.0562], ["Si", 0.3336, 0.9998, 0.0566], ["Si", 0.1665, 0.1655, 0.0567], ["Si", 0.3337, 0.5, 0.057], ["Si", 0.5, 0.8331, 0.0565], ["Si", 0.499, 0.3324, 0.0558], ["Si", 0.6667, 0.666, 0.0567], ["Si", 0.8345, 0.0013, 0.0565], ["Si", 0.6679, 0.1672, 0.0555], ["Si", 0.8343, 0.4997, 0.0555], ["Si", 0.9986, 0.8321, 0.0568], ["Si", 0.9999, 0.3334, 0.0566], ["C", 0.1667, 0.5, 0.0707], ["C", 0.3333, 0.8333, 0.0707], ["C", 0.1667, 1.0, 0.0707], ["C", 0.3333, 0.3333, 0.0707], ["C", 0.5, 0.6667, 0.0707], ["C", 0.5, 0.1667, 0.0707], ["C", 0.6667, 0.5, 0.0707], ["C", 0.8333, 0.8333, 0.0707], ["C", 0.6667, 1.0, 0.0707], ["C", 0.8333, 0.3333, 0.0707], ["C", 0.0, 0.6667, 0.0707], ["C", 0.0, 0.1667, 0.0707], ["Si", 0.1667, 0.5, 0.1134], ["Si", 0.3333, 0.8333, 0.1134], ["Si", 0.1667, 1.0, 0.1134], ["Si", 0.3333, 0.3333, 0.1134], ["Si", 0.5, 0.6667, 0.1134], ["Si", 0.5, 0.1667, 0.1134], ["Si", 0.6667, 0.5, 0.1134], ["Si", 0.8333, 0.8333, 0.1134], ["Si", 0.6667, 1.0, 0.1134], ["Si", 0.8333, 0.3333, 0.1134], ["Si", 0.0, 0.6667, 0.1134], ["Si", 0.0, 0.1667, 0.1134], ["C", 0.1667, 0.6667, 0.1275], ["C", 0.3333, 0.0, 0.1275], ["C", 0.1667, 0.1667, 0.1275], ["C", 0.3333, 0.5, 0.1275], ["C", 0.5, 0.8333, 0.1275], ["C", 0.5, 0.3333, 0.1275], ["C", 0.6667, 0.6667, 0.1275], ["C", 0.8333, 0.0, 0.1275], ["C", 0.6667, 0.1667, 0.1275], ["C", 0.8333, 0.5, 0.1275], ["C", 0.0, 0.8333, 0.1275], ["C", 0.0, 0.3333, 0.1275], ["Si", 0.1667, 0.6667, 0.17], ["Si", 0.3333, 0.0, 0.17], ["Si", 0.1667, 0.1667, 0.17], ["Si", 0.3333, 0.5, 0.17], ["Si", 0.5, 0.8333, 0.17], ["Si", 0.5, 0.3333, 0.17], ["Si", 0.6667, 0.6667, 0.17], ["Si", 0.8333, 0.0, 0.17], ["Si", 0.6667, 0.1667, 0.17], ["Si", 0.8333, 0.5, 0.17], ["Si", 0.0, 0.8333, 0.17], ["Si", 0.0, 0.3333, 0.17], ["C", 1.0, 0.5, 0.1841], ["C", 0.1667, 0.8333, 0.1841], ["C", 0.0, 0.0, 0.1841], ["C", 0.1667, 0.3333, 0.1841], ["C", 0.3333, 0.6667, 0.1841], ["C", 0.3333, 0.1667, 0.1841], ["C", 0.5, 0.5, 0.1841], ["C", 0.6667, 0.8333, 0.1841], ["C", 0.5, 1.0, 0.1841], ["C", 0.6667, 0.3333, 0.1841], ["C", 0.8333, 0.6667, 0.1841], ["C", 0.8333, 0.1667, 0.1841], ["Si", 1.0, 0.5, 0.2267], ["Si", 0.1667, 0.8333, 0.2267], ["Si", 0.0, 0.0, 0.2267], ["Si", 0.1667, 0.3333, 0.2267], ["Si", 0.3333, 0.6667, 0.2267], ["Si", 0.3333, 0.1667, 0.2267], ["Si", 0.5, 0.5, 0.2267], ["Si", 0.6667, 0.8333, 0.2267], ["Si", 0.5, 1.0, 0.2267], ["Si", 0.6667, 0.3333, 0.2267], ["Si", 0.8333, 0.6667, 0.2267], ["Si", 0.8333, 0.1667, 0.2267], ["C", 0.1667, 0.6667, 0.2409], ["C", 0.3333, 0.0, 0.2409], ["C", 0.1667, 0.1667, 0.2409], ["C", 0.3333, 0.5, 0.2409], ["C", 0.5, 0.8333, 0.2409], ["C", 0.5, 0.3333, 0.2409], ["C", 0.6667, 0.6667, 0.2409], ["C", 0.8333, 0.0, 0.2409], ["C", 0.6667, 0.1667, 0.2409], ["C", 0.8333, 0.5, 0.2409], ["C", 0.0, 0.8333, 0.2409], ["C", 0.0, 0.3333, 0.2409], ["H", 0.1667, 0.6667, 0.265], ["H", 0.3333, 0.0, 0.265], ["H", 0.1667, 0.1667, 0.265], ["H", 0.3333, 0.5, 0.265], ["H", 0.5, 0.8333, 0.265], ["H", 0.5, 0.3333, 0.265], ["H", 0.6667, 0.6667, 0.265], ["H", 0.8333, 0.0, 0.265], ["H", 0.6667, 0.1667, 0.265], ["H", 0.8333, 0.5, 0.265], ["H", 0.0, 0.8333, 0.265], ["H", 0.0, 0.3333, 0.265], ["O", 0.1354, 0.6838, 0.7931], ["O", 0.1465, 0.8199, 0.9657], ["Ta", 0.424, 0.5919, 0.9281], ["O", 0.5109, 0.7965, 0.92], ["Ta", 0.0783, 0.9414, 0.6834], ["Ta", 0.7662, 0.106, 0.8836], ["O", 0.6944, 0.8463, 0.9652], ["Ta", 0.5245, 0.566, 0.7345], ["O", 0.5192, 0.1064, 0.8077], ["O", 0.2601, 0.9312, 0.8397], ["O", 0.4927, 0.6663, 0.7036], ["Ta", 0.5145, 0.8374, 0.6814], ["O", 0.4943, 0.9911, 0.9628], ["O", 0.9839, 0.8523, 0.9149], ["O", 0.2389, 0.9485, 0.7742], ["O", 0.8677, 0.2115, 0.6531], ["O", 0.6995, 0.7369, 0.7578], ["O", 0.9217, 0.7374, 0.8157], ["O", 0.4602, 0.2181, 0.8656], ["O", 0.6978, 0.3872, 0.6563], ["Ta", 0.998, 0.3631, 0.6801], ["O", 0.4961, 0.514, 0.9628], ["O", 0.2298, 0.4413, 0.8135], ["O", 0.18, 0.7567, 0.7345], ["O", 0.4011, 0.7423, 0.8175], ["O", 0.155, 0.3543, 0.6515], ["O", 0.435, 0.9028, 0.713], ["O", 0.6367, 0.1239, 0.9093], ["O", 0.6742, 0.4424, 0.8145], ["Ta", 0.4702, 0.9417, 0.9216], ["O", 0.883, 0.1448, 0.7619], ["O", 0.3975, 0.5967, 0.7613], ["Ta", 0.2985, 0.3342, 0.68], ["O", 0.1708, 0.2561, 0.766], ["O", 0.812, 0.6563, 0.9612], ["O", 0.9923, 0.5098, 0.6529], ["O", 0.6777, 0.5525, 0.7076], ["O", 0.9656, 0.2013, 0.8158], ["Ta", 0.3402, 0.9747, 0.7367], ["O", 0.9873, 0.9889, 0.6521], ["O", 0.2314, 0.5001, 0.9165], ["O", 0.1552, 0.8664, 0.654], ["O", 0.4019, 0.3789, 0.716], ["O", 0.6644, 0.6717, 0.9177], ["O", 0.2944, 0.1213, 0.9622], ["O", 0.367, 0.252, 0.8008], ["O", 0.9377, 0.4948, 0.7079], ["O", 0.2213, 0.2511, 0.8518], ["O", 0.8825, 0.1907, 0.9609], ["O", 0.4544, 0.4141, 0.9116], ["Ta", 0.2663, 0.5941, 0.7906], ["O", 0.6309, 0.6822, 0.8198], ["O", 0.9965, 0.9751, 0.9629], ["Ta", 0.1587, 0.2227, 0.8108], ["O", 0.5837, 0.4656, 0.7651], ["O", 0.4524, 0.4735, 0.6539], ["Ta", 0.5479, 0.7621, 0.8467], ["O", 0.5101, 0.9866, 0.6549], ["Ta", 0.7398, 0.618, 0.796], ["Ta", 0.5401, 0.2814, 0.7861], ["O", 0.4866, 0.1629, 0.7496], ["Ta", 0.0473, 0.3374, 0.9354], ["O", 0.8118, 0.9862, 0.9096], ["Ta", 0.2934, 0.2537, 0.8906], ["Ta", 0.4629, 0.0675, 0.8483], ["O", 0.3566, 0.696, 0.6548], ["Ta", 0.7621, 0.9381, 0.7492], ["O", 0.3563, 0.6547, 0.9633], ["O", 0.9291, 0.2727, 0.8975], ["Ta", 0.1608, 0.9557, 0.9363], ["O", 0.2555, 0.0722, 0.9009], ["O", 0.6643, 0.9629, 0.785], ["O", 0.9564, 0.7612, 0.6993], ["O", 0.2758, 0.8731, 0.918], ["O", 0.0963, 0.4728, 0.7612], ["O", 0.3092, 0.187, 0.6548], ["O", 0.7157, 0.1667, 0.8453], ["Ta", 0.1261, 0.8617, 0.8084], ["O", 0.4851, 0.9284, 0.8717], ["O", 0.8277, 0.6734, 0.6503], ["Ta", 0.047, 0.2085, 0.7335], ["O", 0.0211, 0.4769, 0.9603], ["Ta", 0.6619, 0.4884, 0.9321], ["O", 0.7223, 0.9335, 0.8558], ["O", 0.681, 0.9343, 0.7133], ["Ta", 0.8182, 0.8475, 0.9336], ["O", 0.7537, 0.2915, 0.7826], ["O", 0.7587, 0.4685, 0.9033], ["O", 0.0856, 0.0202, 0.8082], ["O", 0.6577, 0.8423, 0.6535], ["O", 0.1273, 0.1542, 0.6968], ["O", 0.656, 0.3498, 0.9614], ["Ta", 0.8148, 0.5571, 0.6835], ["O", 0.1376, 0.2301, 0.9129], ["O", 0.8765, 0.6158, 0.7639], ["O", 0.4626, 0.633, 0.8768], ["O", 0.174, 0.3316, 0.9655], ["Ta", 0.0242, 0.5919, 0.7481], ["O", 0.252, 0.0209, 0.7076], ["Ta", 0.775, 0.154, 0.8023], ["O", 0.1677, 0.3967, 0.7046], ["O", 0.9534, 0.9941, 0.7332], ["O", 0.899, 0.2331, 0.7102]]}, "structure_after_r2scan": {"lattice_angstrom": [[9.228, 5.328, 0.0], [-9.228, 5.328, 0.0], [0.0, 0.0, 44.425]], "sites_fractional": [["Si", 0.0001, 0.5055, 0.6162], ["Si", 0.1648, 0.8404, 0.6177], ["Si", 0.9967, 0.0001, 0.6162], ["Si", 0.1639, 0.3377, 0.6142], ["Si", 0.3377, 0.6731, 0.6181], ["Si", 0.3326, 0.1714, 0.6176], ["Si", 0.4944, 0.4989, 0.6172], ["Si", 0.6669, 0.8362, 0.6167], ["Si", 0.5031, 0.9997, 0.6192], ["Si", 0.6721, 0.343, 0.6192], ["Si", 0.8325, 0.6694, 0.6145], ["Si", 0.8378, 0.1743, 0.6172], ["C", 0.169, 0.6731, 0.6046], ["C", 0.3361, 0.0045, 0.6048], ["C", 0.1651, 0.1689, 0.6027], ["C", 0.3324, 0.5043, 0.6025], ["C", 0.5012, 0.8363, 0.6023], ["C", 0.5018, 0.3358, 0.6039], ["C", 0.663, 0.667, 0.6031], ["C", 0.833, 0.0044, 0.6032], ["C", 0.6676, 0.1715, 0.6053], ["C", 0.8344, 0.5034, 0.6019], ["C", 0.9995, 0.8364, 0.6017], ["C", 0.9999, 0.3391, 0.6015], ["Si", 0.1673, 0.668, 0.5609], ["Si", 0.3343, 0.0008, 0.5611], ["Si", 0.1663, 0.1666, 0.5601], ["Si", 0.3335, 0.5014, 0.5601], ["Si", 0.5, 0.8337, 0.5603], ["Si", 0.5007, 0.3335, 0.5608], ["Si", 0.6652, 0.6662, 0.5603], ["Si", 0.833, 0.0008, 0.5604], ["Si", 0.6664, 0.1674, 0.5613], ["Si", 0.8332, 0.4999, 0.5599], ["Si", 0.0002, 0.8338, 0.5598], ["Si", 0.9997, 0.3343, 0.5596], ["C", 0.1667, 0.5, 0.5461], ["C", 0.3333, 0.8333, 0.5461], ["C", 0.1667, 1.0, 0.5461], ["C", 0.3333, 0.3333, 0.5461], ["C", 0.5, 0.6667, 0.5461], ["C", 0.5, 0.1667, 0.5461], ["C", 0.6667, 0.5, 0.5461], ["C", 0.8333, 0.8333, 0.5461], ["C", 0.6667, 1.0, 0.5461], ["C", 0.8333, 0.3333, 0.5461], ["C", 0.0, 0.6667, 0.5461], ["C", 0.0, 0.1667, 0.5461], ["Si", 0.1667, 0.5, 0.5035], ["Si", 0.3333, 0.8333, 0.5035], ["Si", 0.1667, 1.0, 0.5035], ["Si", 0.3333, 0.3333, 0.5035], ["Si", 0.5, 0.6667, 0.5035], ["Si", 0.5, 0.1667, 0.5035], ["Si", 0.6667, 0.5, 0.5035], ["Si", 0.8333, 0.8333, 0.5035], ["Si", 0.6667, 1.0, 0.5035], ["Si", 0.8333, 0.3333, 0.5035], ["Si", 0.0, 0.6667, 0.5035], ["Si", 0.0, 0.1667, 0.5035], ["C", 0.1667, 0.6667, 0.4893], ["C", 0.3333, 0.0, 0.4893], ["C", 0.1667, 0.1667, 0.4893], ["C", 0.3333, 0.5, 0.4893], ["C", 0.5, 0.8333, 0.4893], ["C", 0.5, 0.3333, 0.4893], ["C", 0.6667, 0.6667, 0.4893], ["C", 0.8333, 0.0, 0.4893], ["C", 0.6667, 0.1667, 0.4893], ["C", 0.8333, 0.5, 0.4893], ["C", 0.0, 0.8333, 0.4893], ["C", 0.0, 0.3333, 0.4893], ["Si", 0.1667, 0.6667, 0.4468], ["Si", 0.3333, 0.0, 0.4468], ["Si", 0.1667, 0.1667, 0.4468], ["Si", 0.3333, 0.5, 0.4468], ["Si", 0.5, 0.8333, 0.4468], ["Si", 0.5, 0.3333, 0.4468], ["Si", 0.6667, 0.6667, 0.4468], ["Si", 0.8333, 0.0, 0.4468], ["Si", 0.6667, 0.1667, 0.4468], ["Si", 0.8333, 0.5, 0.4468], ["Si", 0.0, 0.8333, 0.4468], ["Si", 0.0, 0.3333, 0.4468], ["C", 1.0, 0.5, 0.4328], ["C", 0.1667, 0.8333, 0.4328], ["C", 0.0, 0.0, 0.4328], ["C", 0.1667, 0.3333, 0.4328], ["C", 0.3333, 0.6667, 0.4328], ["C", 0.3333, 0.1667, 0.4328], ["C", 0.5, 0.5, 0.4328], ["C", 0.6667, 0.8333, 0.4328], ["C", 0.5, 1.0, 0.4328], ["C", 0.6667, 0.3333, 0.4328], ["C", 0.8333, 0.6667, 0.4328], ["C", 0.8333, 0.1667, 0.4328], ["Si", 1.0, 0.5, 0.3902], ["Si", 0.1667, 0.8333, 0.3902], ["Si", 0.0, 0.0, 0.3902], ["Si", 0.1667, 0.3333, 0.3902], ["Si", 0.3333, 0.6667, 0.3902], ["Si", 0.3333, 0.1667, 0.3902], ["Si", 0.5, 0.5, 0.3902], ["Si", 0.6667, 0.8333, 0.3902], ["Si", 0.5, 1.0, 0.3902], ["Si", 0.6667, 0.3333, 0.3902], ["Si", 0.8333, 0.6667, 0.3902], ["Si", 0.8333, 0.1667, 0.3902], ["C", 0.1667, 0.6667, 0.376], ["C", 0.3333, 0.0, 0.376], ["C", 0.1667, 0.1667, 0.376], ["C", 0.3333, 0.5, 0.376], ["C", 0.5, 0.8333, 0.376], ["C", 0.5, 0.3333, 0.376], ["C", 0.6667, 0.6667, 0.376], ["C", 0.8333, 0.0, 0.376], ["C", 0.6667, 0.1667, 0.376], ["C", 0.8333, 0.5, 0.376], ["C", 0.0, 0.8333, 0.376], ["C", 0.0, 0.3333, 0.376], ["H", 0.1667, 0.6667, 0.3519], ["H", 0.3333, 0.0, 0.3519], ["H", 0.1667, 0.1667, 0.3519], ["H", 0.3333, 0.5, 0.3519], ["H", 0.5, 0.8333, 0.3519], ["H", 0.5, 0.3333, 0.3519], ["H", 0.6667, 0.6667, 0.3519], ["H", 0.8333, 0.0, 0.3519], ["H", 0.6667, 0.1667, 0.3519], ["H", 0.8333, 0.5, 0.3519], ["H", 0.0, 0.8333, 0.3519], ["H", 0.0, 0.3333, 0.3519], ["Si", 0.0031, 0.4964, 0.9991], ["Si", 0.1639, 0.8298, 0.0017], ["Si", 0.9987, 0.9941, 0.0004], ["Si", 0.1651, 0.326, 0.0019], ["Si", 0.3359, 0.66, 0.9989], ["Si", 0.3269, 0.1566, 0.9995], ["Si", 0.4965, 0.4976, 0.9998], ["Si", 0.6709, 0.8328, 0.0006], ["Si", 0.4967, 0.9939, 0.9987], ["Si", 0.6631, 0.3308, 0.9989], ["Si", 0.8304, 0.6612, 0.9996], ["Si", 0.8388, 0.168, 0.9984], ["C", 0.1686, 0.6633, 0.0129], ["C", 0.3337, 0.9956, 0.0146], ["C", 0.1645, 0.1603, 0.0147], ["C", 0.3315, 0.4946, 0.0146], ["C", 0.5007, 0.8301, 0.0131], ["C", 0.4958, 0.3287, 0.0129], ["C", 0.6651, 0.6624, 0.0142], ["C", 0.8354, 0.0012, 0.014], ["C", 0.6664, 0.1637, 0.0115], ["C", 0.8342, 0.496, 0.0127], ["C", 0.9955, 0.8271, 0.0149], ["C", 0.0006, 0.3318, 0.0148], ["Si", 0.1671, 0.6657, 0.0562], ["Si", 0.3338, 0.9995, 0.0566], ["Si", 0.1661, 0.1652, 0.0569], ["Si", 0.3332, 0.4992, 0.0568], ["Si", 0.4998, 0.8327, 0.0561], ["Si", 0.4987, 0.3323, 0.056], ["Si", 0.6664, 0.6658, 0.0566], ["Si", 0.8341, 0.0009, 0.0565], ["Si", 0.6667, 0.166, 0.0556], ["Si", 0.8338, 0.4995, 0.056], ["Si", 0.9985, 0.832, 0.0569], ["Si", 0.9997, 0.3331, 0.0568], ["C", 0.1667, 0.5, 0.0707], ["C", 0.3333, 0.8333, 0.0707], ["C", 0.1667, 1.0, 0.0707], ["C", 0.3333, 0.3333, 0.0707], ["C", 0.5, 0.6667, 0.0707], ["C", 0.5, 0.1667, 0.0707], ["C", 0.6667, 0.5, 0.0707], ["C", 0.8333, 0.8333, 0.0707], ["C", 0.6667, 1.0, 0.0707], ["C", 0.8333, 0.3333, 0.0707], ["C", 0.0, 0.6667, 0.0707], ["C", 0.0, 0.1667, 0.0707], ["Si", 0.1667, 0.5, 0.1134], ["Si", 0.3333, 0.8333, 0.1134], ["Si", 0.1667, 1.0, 0.1134], ["Si", 0.3333, 0.3333, 0.1134], ["Si", 0.5, 0.6667, 0.1134], ["Si", 0.5, 0.1667, 0.1134], ["Si", 0.6667, 0.5, 0.1134], ["Si", 0.8333, 0.8333, 0.1134], ["Si", 0.6667, 1.0, 0.1134], ["Si", 0.8333, 0.3333, 0.1134], ["Si", 0.0, 0.6667, 0.1134], ["Si", 0.0, 0.1667, 0.1134], ["C", 0.1667, 0.6667, 0.1275], ["C", 0.3333, 0.0, 0.1275], ["C", 0.1667, 0.1667, 0.1275], ["C", 0.3333, 0.5, 0.1275], ["C", 0.5, 0.8333, 0.1275], ["C", 0.5, 0.3333, 0.1275], ["C", 0.6667, 0.6667, 0.1275], ["C", 0.8333, 0.0, 0.1275], ["C", 0.6667, 0.1667, 0.1275], ["C", 0.8333, 0.5, 0.1275], ["C", 0.0, 0.8333, 0.1275], ["C", 0.0, 0.3333, 0.1275], ["Si", 0.1667, 0.6667, 0.17], ["Si", 0.3333, 0.0, 0.17], ["Si", 0.1667, 0.1667, 0.17], ["Si", 0.3333, 0.5, 0.17], ["Si", 0.5, 0.8333, 0.17], ["Si", 0.5, 0.3333, 0.17], ["Si", 0.6667, 0.6667, 0.17], ["Si", 0.8333, 0.0, 0.17], ["Si", 0.6667, 0.1667, 0.17], ["Si", 0.8333, 0.5, 0.17], ["Si", 0.0, 0.8333, 0.17], ["Si", 0.0, 0.3333, 0.17], ["C", 1.0, 0.5, 0.1841], ["C", 0.1667, 0.8333, 0.1841], ["C", 0.0, 0.0, 0.1841], ["C", 0.1667, 0.3333, 0.1841], ["C", 0.3333, 0.6667, 0.1841], ["C", 0.3333, 0.1667, 0.1841], ["C", 0.5, 0.5, 0.1841], ["C", 0.6667, 0.8333, 0.1841], ["C", 0.5, 1.0, 0.1841], ["C", 0.6667, 0.3333, 0.1841], ["C", 0.8333, 0.6667, 0.1841], ["C", 0.8333, 0.1667, 0.1841], ["Si", 1.0, 0.5, 0.2267], ["Si", 0.1667, 0.8333, 0.2267], ["Si", 0.0, 0.0, 0.2267], ["Si", 0.1667, 0.3333, 0.2267], ["Si", 0.3333, 0.6667, 0.2267], ["Si", 0.3333, 0.1667, 0.2267], ["Si", 0.5, 0.5, 0.2267], ["Si", 0.6667, 0.8333, 0.2267], ["Si", 0.5, 1.0, 0.2267], ["Si", 0.6667, 0.3333, 0.2267], ["Si", 0.8333, 0.6667, 0.2267], ["Si", 0.8333, 0.1667, 0.2267], ["C", 0.1667, 0.6667, 0.2409], ["C", 0.3333, 0.0, 0.2409], ["C", 0.1667, 0.1667, 0.2409], ["C", 0.3333, 0.5, 0.2409], ["C", 0.5, 0.8333, 0.2409], ["C", 0.5, 0.3333, 0.2409], ["C", 0.6667, 0.6667, 0.2409], ["C", 0.8333, 0.0, 0.2409], ["C", 0.6667, 0.1667, 0.2409], ["C", 0.8333, 0.5, 0.2409], ["C", 0.0, 0.8333, 0.2409], ["C", 0.0, 0.3333, 0.2409], ["H", 0.1667, 0.6667, 0.265], ["H", 0.3333, 0.0, 0.265], ["H", 0.1667, 0.1667, 0.265], ["H", 0.3333, 0.5, 0.265], ["H", 0.5, 0.8333, 0.265], ["H", 0.5, 0.3333, 0.265], ["H", 0.6667, 0.6667, 0.265], ["H", 0.8333, 0.0, 0.265], ["H", 0.6667, 0.1667, 0.265], ["H", 0.8333, 0.5, 0.265], ["H", 0.0, 0.8333, 0.265], ["H", 0.0, 0.3333, 0.265], ["O", 0.1423, 0.6598, 0.792], ["O", 0.1518, 0.8341, 0.9658], ["Ta", 0.4259, 0.5855, 0.9281], ["O", 0.4985, 0.7866, 0.9202], ["Ta", 0.0747, 0.9305, 0.6843], ["Ta", 0.7864, 0.092, 0.8835], ["O", 0.6967, 0.8405, 0.9646], ["Ta", 0.534, 0.5504, 0.7336], ["O", 0.5318, 0.0764, 0.8036], ["O", 0.2688, 0.9101, 0.8366], ["O", 0.499, 0.6526, 0.7039], ["Ta", 0.5188, 0.8257, 0.6808], ["O", 0.4856, 0.983, 0.9614], ["O", 0.9973, 0.8467, 0.9162], ["O", 0.2288, 0.9262, 0.772], ["O", 0.8668, 0.2031, 0.6537], ["O", 0.7103, 0.7183, 0.7572], ["O", 0.9237, 0.7124, 0.8154], ["O", 0.4751, 0.1941, 0.8603], ["O", 0.6981, 0.3778, 0.6561], ["Ta", 0.0, 0.3498, 0.6806], ["O", 0.4945, 0.5063, 0.9623], ["O", 0.2364, 0.4182, 0.8139], ["O", 0.1819, 0.7315, 0.7339], ["O", 0.4069, 0.7182, 0.8174], ["O", 0.1566, 0.3446, 0.6519], ["O", 0.4408, 0.8821, 0.7143], ["O", 0.6472, 0.0995, 0.9057], ["O", 0.6801, 0.4155, 0.8138], ["Ta", 0.455, 0.9342, 0.9198], ["O", 0.8964, 0.1217, 0.7621], ["O", 0.4057, 0.5736, 0.7618], ["Ta", 0.3072, 0.3298, 0.6793], ["O", 0.1777, 0.2293, 0.7674], ["O", 0.8163, 0.654, 0.962], ["O", 0.9925, 0.5016, 0.6538], ["O", 0.6847, 0.5355, 0.7077], ["O", 0.9737, 0.1771, 0.8174], ["Ta", 0.3384, 0.9522, 0.7356], ["O", 0.9881, 0.9838, 0.653], ["O", 0.2299, 0.4657, 0.9176], ["O", 0.152, 0.8582, 0.6542], ["O", 0.4069, 0.3644, 0.7158], ["O", 0.6673, 0.6648, 0.9184], ["O", 0.3006, 0.1259, 0.9637], ["O", 0.3759, 0.2252, 0.8004], ["O", 0.9384, 0.4748, 0.7081], ["O", 0.2437, 0.2277, 0.8529], ["O", 0.8722, 0.1933, 0.9615], ["O", 0.4691, 0.4006, 0.9107], ["Ta", 0.2729, 0.5701, 0.7905], ["O", 0.6327, 0.6521, 0.8212], ["O", 0.9952, 0.9766, 0.9633], ["Ta", 0.169, 0.2018, 0.8131], ["O", 0.5887, 0.444, 0.7648], ["O", 0.4582, 0.4717, 0.6538], ["Ta", 0.5492, 0.7359, 0.8475], ["O", 0.5114, 0.9769, 0.6556], ["Ta", 0.7416, 0.5921, 0.7962], ["Ta", 0.5467, 0.2575, 0.7844], ["O", 0.4852, 0.1412, 0.7479], ["Ta", 0.0365, 0.3454, 0.9385], ["O", 0.8265, 0.9764, 0.9098], ["Ta", 0.3469, 0.2279, 0.8893], ["Ta", 0.4769, 0.0375, 0.8444], ["O", 0.3586, 0.6859, 0.6552], ["Ta", 0.774, 0.9189, 0.7474], ["O", 0.3477, 0.6413, 0.9628], ["O", 0.9478, 0.2611, 0.8991], ["Ta", 0.1848, 0.9692, 0.9342], ["O", 0.3825, 0.0892, 0.9106], ["O", 0.6764, 0.9387, 0.784], ["O", 0.9599, 0.7462, 0.6999], ["O", 0.2553, 0.8383, 0.9169], ["O", 0.102, 0.4444, 0.7608], ["O", 0.3171, 0.1838, 0.6546], ["O", 0.7175, 0.1353, 0.8438], ["Ta", 0.1272, 0.8395, 0.8071], ["O", 0.4714, 0.8945, 0.8696], ["O", 0.8304, 0.6657, 0.6509], ["Ta", 0.0639, 0.2007, 0.7339], ["O", 0.0158, 0.4835, 0.9612], ["Ta", 0.6705, 0.4851, 0.9327], ["O", 0.7196, 0.9052, 0.8575], ["O", 0.6887, 0.9201, 0.7125], ["Ta", 0.8316, 0.8388, 0.9349], ["O", 0.7651, 0.2698, 0.7811], ["O", 0.7755, 0.4658, 0.9056], ["O", 0.0888, 0.9975, 0.8103], ["O", 0.6633, 0.8352, 0.6535], ["O", 0.1421, 0.1479, 0.6974], ["O", 0.6589, 0.3475, 0.9623], ["Ta", 0.8225, 0.5449, 0.6827], ["O", 0.1764, 0.1337, 0.9107], ["O", 0.8817, 0.5899, 0.7644], ["O", 0.4612, 0.6125, 0.8784], ["O", 0.1557, 0.3134, 0.9649], ["Ta", 0.0296, 0.5674, 0.7487], ["O", 0.2549, 0.9988, 0.7057], ["Ta", 0.7842, 0.1303, 0.8007], ["O", 0.1749, 0.3872, 0.7048], ["O", 0.9655, 0.98, 0.7303], ["O", 0.9105, 0.2195, 0.7112]]}, "definitions": "The barrier for holes is the channel's valence edge less the insulator's, and that for electrons is the insulator's conduction edge less the channel's. By our own rule, the glass's valence edge passes over one filled level for every 20 anions, which in oxides usually puts it 0.2 to 0.7 eV under the highest, and with nitrogen can put it further. Its conduction edge passes over up to as many empty levels that are spread over fewer than ten atoms.", "notes_on_the_results": {"known_limit": "Against 12 measured cases on GaN and SiC, ten of this method's conduction edges were within about 0.8 eV, as often high as low. MgO's was about 3 eV too low, and that of an oxide of Al and Ti 1.5 eV too high. So a change in the barrier for electrons between insulators was no better than predicting none. "}, "run_times": ["r²SCAN and HSE06 on the channel's crystal (8 atoms): 8 s on 16 vCPUs (Intel Xeon).", "melt, quench and vibrations of the glass with PET-MAD, 6 runs (98 atoms): 900 to 1,981 s each on 4 vCPUs (AMD EPYC, Intel Xeon).", "r²SCAN relaxation of the glass in the DFT code, 6 runs (98 atoms): 135 to 507 s each on 16 vCPUs (AMD EPYC, Intel Xeon).", "levels of the glass in the DFT code, once with HSE06 and twice with dielectric-dependent PBE0, 6 runs (98 atoms): 205 to 414 s each on 16 vCPUs (AMD EPYC).", "melt and quench of the insulator on the channel with PET-MAD, 10 runs (271 atoms): 639 to 1,954 s each on 16 vCPUs (AMD EPYC, Intel Xeon).", "r²SCAN relaxation of the stack in the DFT code, 10 runs (367 atoms): 179 to 504 s each on 16 vCPUs (AMD EPYC, Intel Xeon)."]}